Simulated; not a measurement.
{"subject": "Segregation of Mo in place of Ni to the coincidence interface of NiAl(110) with O-terminated α-quartz SiO2(0001)", "series": ["Guests in place of Ni at the coincidence interface of NiAl(110) with O-terminated α-quartz SiO2(0001), in which the guest changes", "Mo in place of Ni at the interfaces of NiAl (CsCl type), in which the other material or the faces that meet changes"], "method": "Plane-wave PAW r²SCAN, at a cutoff of 540 eV, with no spin–orbit coupling, zero-point energy or entropy. The periodic cell has 320 sites and one guest for every 1.74 nm² of the interface, 8.6 Å from its images. Its size is fixed, and its second interface, whose atoms are held, is 12.1 Å away across the NiAl. The learned potential PET-MAD proposed forms at the interface from 114 starts. r²SCAN relaxed 8 of those forms, mostly the likeliest to be lowest. The perfect crystal, in a cell of 128 sites, was searched likewise. Throughout, the perfect crystal included, the guest replaces one Ni atom. It may prefer another sort of site, which isn't compared here. A guest beside a vacancy wasn't tried, and a large one may lie lower there. Nor was it tried on the sites of the SiO2 or inside that, where it may lie lower. Relaxations ran to 0.015 eV/Å, looser than the program's default, on 2 k-points with a Gaussian smearing of 0.25 eV. Each energy is a single point on 14 k-points, at a smearing of 0.15 eV, with a search for lower electronic states, extrapolated to no smearing. In those the program solves a few k-points and interpolates to the rest, which isn't its default, and the search's trials take a coarser mesh. The other cells' meshes are about as dense. The other methods are such single points on r²SCAN's lowest structures, scaled to their own volume of NiAl: PBEsol (510 eV, lengths × 0.9993) and RPBE (510 eV, lengths × 1.0186). Neighbours are an element's atoms up to 1.25 times as far as its nearest. A Bader charge is left out where the program warned that the basins are ill-defined. A segregation energy is a form's energy less that of the guest's lowest form in the perfect crystal, so a negative one means that the interface binds it. The perfect crystal's lowest form was also relaxed in r²SCAN in a cell of 432 sites. That changes its lowest energy by -0.12 eV in r²SCAN, and the segregation energies count from there. PBEsol and RPBE take r²SCAN's change. Whether the guest would dissolve or precipitate isn't tested.", "known_errors": "In our tests on 6 cases at interfaces, twice the area moved the lowest segregation energy by 0.04 eV on average (8% of the mean size, and at most 0.11 eV), and the change in the work of separation by 0.07 eV on average (8% of the mean size, and at most 0.18 eV). Harder searches on other potentials found a form over 0.05 eV lower, in the bulk or at the interface, in none of 20 random cases, and on the faces in 4 of 20. None of those tests had a compound wire or SiO2. ", "lab_check": "Too few measurements could be compared to pass or fail our segregation energies at interfaces. Against the only one, a loosely measured enthalpy at Al's interface with Al₂O₃, r²SCAN bound the guest too weakly, by 57% of the measured size.", "clean_interface": {"method": "r²SCAN", "surface_cells_of_wire_and_partner": [15, 8], "angle_between_their_shortest_lattice_vectors_deg": 30.0, "wire_strain_percent": 0, "partner_principal_strains_percent": [2.9, 0.8], "wire_thickness_A": 12.1, "partner_thickness_A": 10.9, "wire_atoms_in_a_full_layer": 30, "wire_atoms_added_at_the_interface": 4, "wires_outer_layers": [{"atoms": 5, "spacing_from_the_partners_first_layer_A": 0.46}, {"atoms": 29, "spacing_from_the_partners_first_layer_A": 2.39}], "pairs_across_the_interface": {"Al-O": {"shortest_A": 1.72, "within_2.24_A": {"pairs_per_nm2": 14.4, "mean_A": 1.88}}, "Al-Si": {"shortest_A": 2.82}, "Ni-O": {"shortest_A": 2.18, "within_2.28_A": {"pairs_per_nm2": 1.1, "mean_A": 2.21}}, "Ni-Si": {"shortest_A": 3.21}}, "work_of_separation_J_m2": 5.68, "parted_face": "The faces keep the interface's own arrangement or number of atoms, so they aren't both perfect.", "work_of_adhesion_against_a_perfect_face_J_m2": 5.0, "work_of_parting_one_layer_within_the_wire_J_m2": 3.37, "bonds_that_the_partners_bare_face_formed_A": {"O-O": [1.44, 1.61, 1.61, 1.61, 1.61, 1.62, 1.62]}, "partner": "Every layer of it has distorted, by 0.31 to 1.19 Å.", "found_by": "learned potentials' searches over translations and the number of the wire's formula units, with the lowest forms relaxed in r²SCAN. The orientation and termination were chosen, and the interface was kept sharp.", "antisites": "The clean interface already has Ni on sites of the crystal's Al (1.3 to 1.6 Å from the plane). Sites here are named by their atoms in the clean cell. So a guest or vacancy in such an atom's place is really on the other sublattice, and its binding includes that antisite's removal, while the other element in its place restores the crystal's order."}, "in_the_perfect_crystal": [{"form": "in place of Ni", "r²SCAN": {"site_without_the_guest": {"neighbours": "8 Al at a mean 2.48 Å and 6 Ni at a mean 2.86 Å", "Voronoi_volume_A3": 11.7}, "guest_to_neighbours_A": {"Al": [2.54, 2.55, 2.55, 2.55, 2.55, 2.55, 2.55, 2.55], "Ni": [2.9, 2.9, 2.9, 2.9, 2.9, 2.9]}, "guest_Voronoi_volume_A3": 12.6, "largest_move_of_the_host_A": 0.07, "guest_Bader_charge_e": -2.76, "guest_Hirshfeld_moment_muB": 0.0}, "PBEsol": {"guest_Hirshfeld_moment_muB": 0.0}, "RPBE": {"guest_Hirshfeld_moment_muB": 0.0}}], "at_the_interface": [{"form": "in place of Ni, 1.4 Å from the plane", "such_places_per_nm2": 0.57, "r²SCAN": {"site_without_the_guest": {"neighbours": "1 O at a mean 2.18 Å, 6 Al at a mean 2.56 Å and 5 Ni at a mean 2.78 Å", "Voronoi_volume_A3": 12.1}, "guest_to_neighbours_A": {"O": [2.14], "Ni": [2.4, 2.84, 2.88, 2.98, 2.99], "Al": [2.55, 2.63, 2.64, 2.67, 2.72, 2.97]}, "guest_Voronoi_volume_A3": 13.5, "largest_move_of_the_host_A": 0.49, "guest_Bader_charge_e": -0.64, "guest_Hirshfeld_moment_muB": 0.39, "segregation_energy_eV": -1.1}, "PBEsol": {"guest_Hirshfeld_moment_muB": 0.0}, "RPBE": {"guest_Hirshfeld_moment_muB": 0.0}}, {"form": "in place of Ni, 1.4 Å from the plane", "such_places_per_nm2": 0.57, "r²SCAN": {"site_without_the_guest": {"neighbours": "1 O at a mean 2.35 Å, 5 Al at a mean 2.46 Å and 5 Ni at a mean 2.73 Å", "Voronoi_volume_A3": 13.6}, "guest_to_neighbours_A": {"O": [2.12], "Ni": [2.41, 2.75, 2.91, 2.94, 2.98], "Al": [2.55, 2.6, 2.63, 2.7, 2.87]}, "guest_Voronoi_volume_A3": 15.2, "largest_move_of_the_host_A": 0.44, "guest_Bader_charge_e": -0.49, "guest_Hirshfeld_moment_muB": 1.01, "segregation_energy_eV": -0.7}}, {"form": "in place of Ni, 1.3 Å from the plane", "such_places_per_nm2": 0.57, "r²SCAN": {"site_without_the_guest": {"neighbours": "6 Al at a mean 2.50 Å, 1 O at a mean 2.46 Å and 5 Ni at a mean 2.83 Å", "Voronoi_volume_A3": 12.8}, "guest_to_neighbours_A": {"O": [2.25], "Al": [2.51, 2.54, 2.59, 2.61, 2.69, 2.79], "Ni": [2.57, 2.86, 2.92, 2.95, 3.02]}, "guest_Voronoi_volume_A3": 13.6, "largest_move_of_the_host_A": 0.2, "guest_Bader_charge_e": -1.1, "guest_Hirshfeld_moment_muB": 0.0, "segregation_energy_eV": -0.62}}, {"form": "in place of Ni, 3.5 Å from the plane", "such_places_per_nm2": 0.57, "r²SCAN": {"site_without_the_guest": {"neighbours": "7 Al at a mean 2.48 Å and 5 Ni at a mean 2.68 Å", "Voronoi_volume_A3": 11.6}, "guest_to_neighbours_A": {"Ni": [2.33, 2.54, 2.73], "Al": [2.54, 2.57, 2.57, 2.62, 2.66, 2.7, 2.9]}, "guest_Voronoi_volume_A3": 13.4, "largest_move_of_the_host_A": 0.8, "guest_Hirshfeld_moment_muB": 0.0, "segregation_energy_eV": -0.61}}, {"form": "in place of Ni, 3.1 Å from the plane", "such_places_per_nm2": 0.57, "r²SCAN": {"site_without_the_guest": {"neighbours": "8 Al at a mean 2.53 Å, 6 Ni at a mean 2.85 Å and 1 O at a mean 3.39 Å", "Voronoi_volume_A3": 12.1}, "guest_to_neighbours_A": {"Ni": [2.55, 2.79, 2.82, 3.0, 3.03, 3.08], "Al": [2.58, 2.58, 2.6, 2.6, 2.6, 2.65, 2.68, 2.68]}, "guest_Voronoi_volume_A3": 13.2, "largest_move_of_the_host_A": 0.25, "guest_Bader_charge_e": -1.9, "guest_Hirshfeld_moment_muB": 0.0, "segregation_energy_eV": -0.55}}, {"form": "in place of Ni, 1.7 Å from the plane", "such_places_per_nm2": 0.57, "r²SCAN": {"site_without_the_guest": {"neighbours": "5 Al at a mean 2.38 Å, 6 Ni at a mean 2.66 Å and 2 O at a mean 3.25 Å", "Voronoi_volume_A3": 11.6}, "guest_to_neighbours_A": {"O": [2.2], "Ni": [2.47, 2.49, 2.8, 2.84, 2.86, 2.97], "Al": [2.55, 2.56, 2.57, 2.6, 2.62]}, "guest_Voronoi_volume_A3": 12.5, "largest_move_of_the_host_A": 0.59, "guest_Bader_charge_e": -0.68, "guest_Hirshfeld_moment_muB": 0.0, "segregation_energy_eV": -0.45}}, {"form": "in place of Ni, 3.4 Å from the plane (the tightest site)", "such_places_per_nm2": 0.57, "r²SCAN": {"site_without_the_guest": {"neighbours": "7 Ni at a mean 2.79 Å and 7 Al at a mean 2.46 Å", "Voronoi_volume_A3": 11.4}, "guest_to_neighbours_A": {"Ni": [2.42, 2.75, 2.82, 2.86, 2.9, 2.94, 2.98], "Al": [2.54, 2.55, 2.55, 2.56, 2.58, 2.59, 2.59]}, "guest_Voronoi_volume_A3": 12.5, "largest_move_of_the_host_A": 0.22, "guest_Bader_charge_e": -1.84, "guest_Hirshfeld_moment_muB": 0.0, "segregation_energy_eV": -0.34}}, {"form": "in place of Ni, 1.4 Å from the plane (the roomiest site)", "such_places_per_nm2": 0.57, "r²SCAN": {"site_without_the_guest": {"neighbours": "6 Al at a mean 2.50 Å and 4 Ni at a mean 2.80 Å", "Voronoi_volume_A3": 15.5}, "guest_to_neighbours_A": {"Al": [2.51, 2.53, 2.58, 2.64, 2.7, 2.74], "Ni": [2.69, 2.9, 2.94, 2.96], "O": [3.38, 3.77, 3.97, 4.0, 4.01, 4.02]}, "guest_Voronoi_volume_A3": 17.3, "largest_move_of_the_host_A": 0.53, "guest_Bader_charge_e": -1.5, "guest_Hirshfeld_moment_muB": 0.0, "segregation_energy_eV": 0.19}}], "lowest_form": {"segregation_energy_eV": {"r²SCAN": -1.1, "PBEsol": -0.92, "RPBE": -0.9}, "agreement": "The methods agree on the sign. In r²SCAN, PBEsol and RPBE the interface binds the guest. They span 0.20 eV, or 18% of the largest."}, "cohesion": {"method": "The cell is parted between its two materials by 13 Å of vacuum, with a dipole correction, and relaxed. The change in the work of separation is the guest's energy on the faces less that in its lowest form at the interface (Rice and Wang's measure), so a positive one strengthens it and a negative one embrittles it. This is ideal brittle parting, with no plasticity, and it matters only as far as the guest gathers there. r²SCAN relaxed 3 of the potential's forms on the faces. The two materials stay joined at the cell's second interface.", "lab_check": "This sort missed its lab check, of the sign of a guest's effect on adhesion. With the guest in the lowest form that counted on either face, r²SCAN (in some cases r²SCAN+rVV10) had the right sign in 12 of 13 cases where it lowers a measured adhesion, and in 6 of 11 where it raises one (3 of 11 before we found values on oxides' faces unsound, and stopped counting them). With the guest kept on the wire's face those were 9 of 13 and 9 of 11. Most of the measurements are loose, and a bare face can be far more reactive than a real one.", "doubts": ["The bare oxygen-rich face is far more reactive than a real one, and the lowest way of pairing its oxygens wasn't searched for.", "Some of these results are doubtful; see the notes after them."], "with_the_guest_on_the_face_of_the_wire": {"form": "in place of Ni, 1.8 Å beneath the outermost plane of the face of NiAl, though open to the vacuum", "r²SCAN": {"site_without_the_guest": {"neighbours": "5 Ni at a mean 2.51 Å and 5 Al at a mean 2.72 Å"}, "guest_to_neighbours_A": {"Ni": [2.49, 2.52, 2.55, 2.6, 2.62], "Al": [2.84, 2.86, 2.88, 2.92, 2.97]}, "largest_move_of_the_host_A": 0.34, "guest_Bader_charge_e": 0.35, "guest_Hirshfeld_moment_muB": 1.5, "change_in_work_function_eV": 0.04, "segregation_energy_eV": -0.98}, "PBEsol": {"guest_Hirshfeld_moment_muB": 0.0}, "RPBE": {"guest_Hirshfeld_moment_muB": 0.85}, "change_in_work_of_separation_eV_per_guest": {"r²SCAN": 0.12, "PBEsol": 0.13, "RPBE": 0.35}, "at_this_coverage": {"r²SCAN": {"J_m2": 0.01, "percent_of_the_clean_work": 0.2}}, "agreement": "The methods agree on the sign. In r²SCAN, PBEsol and RPBE it raises the work of this parting, which may not be the easiest. They span 0.23 eV, or 66% of the largest."}, "with_the_guest_on_the_face_of_the_other_material": "No value is given. That parting may be the easier one.", "notes_on_the_results": {"doubts": ["In r²SCAN, PBEsol and RPBE, on the faces, the cell without the guest is magnetic, and the guest can change its moments.", "The clean NiAl parts more easily within itself, so this isn't where the joint would break, and its own atoms may also gain by staying on the other face.", "So its faces are metastable, and the value of a guest that disturbs them is unsure by up to about 1.0 eV."]}}, "structure": {"about": "The lowest form at the interface, relaxed in r²SCAN, in Å, from the guest outwards. The interface is normal to z.", "cell": [[8.591, 0.0, 0.0], [0.0, 20.248, 0.0], [-0.206, -1.118, 22.998]], "atoms": "Mo 0.00 0.00 0.00; O -0.35 -0.19 2.10; Ni 1.42 1.91 -0.27; Al -1.53 2.04 -0.14; Al -1.52 -2.12 -0.31; Al 1.41 -0.01 -2.23; Al -1.44 -0.06 -2.25; Al 1.56 -2.17 0.50; Ni 2.81 -0.11 -0.33; Ni -2.85 0.00 -0.37; Al -2.19 -0.40 1.96; Ni -0.07 1.98 -2.23; Ni 0.03 -2.05 -2.17; Si 0.91 -0.61 3.02; O 1.79 -1.68 2.25; Al 2.02 2.18 1.90; Ni -0.06 3.91 -0.26; O -2.52 1.05 2.82; O 1.75 0.84 3.43; Ni -0.05 -4.01 -0.28; Ni 2.81 -2.07 -2.13; Ni 2.87 2.00 -2.23; Ni -2.93 1.97 -2.21; Ni -0.03 -0.05 -4.25; Ni -2.97 -2.10 -2.23; O -2.16 -1.62 3.61; O -3.78 -1.62 1.89; O 0.28 -1.11 4.43; Al 4.16 1.95 0.05; Al -4.27 -2.04 0.12; Al 1.38 3.99 -2.14; Al -1.45 4.01 -2.17; O 1.54 3.62 2.71; Al 4.25 -0.06 -2.21; O 3.84 2.15 1.95; Al 1.37 -4.10 -2.18; Al 1.40 1.98 -4.21; Al -1.48 1.95 -4.22; Al 1.39 -2.07 -4.20; O -0.40 -4.25 2.40; Al -1.45 -2.09 -4.20; Ni -2.90 3.98 -0.35; Al -1.45 -4.15 -2.24; Ni 2.84 4.03 -0.30; Ni 2.86 -4.09 -0.33; Ni -2.93 -4.09 -0.43; Ni 2.82 -0.03 -4.21; Ni -2.90 -0.09 -4.20; Si -3.67 2.05 3.18; Si -1.23 -1.36 4.95; Al -1.89 -4.72 1.62; Si -3.46 -2.61 3.15; Si 2.59 1.20 4.87; O 0.12 5.51 1.32; Si 0.65 4.94 2.80; Ni -0.04 3.97 -4.15; O -3.05 -4.07 2.74; O 1.90 -4.16 3.64; O -3.06 3.50 3.59; Ni -0.03 -4.10 -4.21; O -1.22 2.52 5.22; O -0.68 4.63 3.65; O -1.77 -0.06 5.71; Si 0.74 -5.13 3.08; Al 1.19 -6.07 0.02; Al 1.39 6.06 -0.03; Si -1.79 3.88 4.52; Al -1.48 6.05 0.19; O 4.11 1.46 4.45; Al 4.25 4.00 -2.19; Al 4.21 -2.09 -4.21; Al 4.28 1.97 -4.21; Al 4.22 -4.12 -2.29; O 2.55 -0.08 5.83; Ni -1.56 -6.17 -0.22; Al 1.40 -0.07 -6.23; Ni -0.11 6.09 -2.00; Ni 2.82 4.01 -4.15; O 2.04 2.57 5.53; Ni -2.87 3.99 -4.14; Al -1.48 -0.08 -6.26; O 4.04 -2.68 4.33; Ni 2.77 -4.12 -4.22; Ni -0.07 1.92 -6.25; Ni -0.03 -6.14 -2.26; O -1.33 -2.67 5.84; Ni -2.90 -4.10 -4.25; Ni -0.01 -2.10 -6.27; O 1.31 -6.19 1.95; Si -1.47 1.40 6.35; Si 2.85 -3.67 4.84; O 2.09 -2.76 5.94; Ni -2.88 6.02 -2.09; Ni 2.87 6.05 -2.10; Ni 2.77 -6.11 -2.20; Ni 2.77 -2.10 -6.20; Ni 2.89 1.96 -6.20; Ni -2.91 -2.11 -6.20; Ni -2.89 1.94 -6.28; Ni -2.92 -6.14 -2.36; O 1.50 6.17 3.43; Si 2.35 -1.40 6.76; Al -4.26 5.95 -0.01; O -0.11 1.27 7.24; O 0.11 -5.98 4.32; O -2.95 6.66 1.26; Al 1.38 6.02 -4.11; Al 1.36 3.98 -6.14; Al -1.46 6.04 -4.11; Al -4.24 -6.13 -0.19; Al -1.44 3.97 -6.19; Al 4.26 -0.07 -6.20; Al 1.37 -6.14 -4.28; Al 1.36 -4.12 -6.29; Al -1.46 -6.14 -4.31; Al -1.47 -4.13 -6.27; O 1.00 -1.13 7.62; O 3.13 5.01 5.09; Si 2.65 3.94 6.21; O -2.22 4.93 5.66; O -2.32 -6.67 3.50; O -2.06 -5.19 5.62; Si -1.83 -3.98 6.64; O -2.73 1.77 7.27; Ni -0.07 -8.09 -0.56; Si -1.38 -6.40 4.80; Ni -0.01 8.12 -0.37; Al 2.44 -7.59 1.88; O 3.39 -5.01 5.55; Si 2.84 6.42 4.31; O 3.80 -6.83 2.64; Ni 0.05 -0.08 -8.29; Si 0.46 0.22 8.33; Al 1.46 1.97 -8.09; Al 1.45 8.05 -2.19; Al 4.29 6.02 -4.14; Ni 2.88 7.97 -0.23; Al 4.30 3.98 -6.16; Al -1.54 8.14 -2.09; Al -1.51 -2.07 -8.16; Ni 2.78 -8.09 -0.37; O 1.47 4.53 7.14; Ni -0.08 6.02 -6.12; Al -1.51 -8.35 1.34; Al 4.22 -6.13 -4.30; Al 4.23 -4.14 -6.24; Al 1.44 -8.17 -2.38; Al -1.50 1.92 -8.28; Al -1.48 -8.18 -2.41; Ni 2.85 -0.03 -8.18; O 3.69 -1.57 7.69; Ni -2.94 -8.14 -0.60; Al 1.45 -2.08 -8.33; O 4.03 6.99 3.34; O -3.23 -3.63 7.36; Ni -0.05 -6.16 -6.31; Ni -3.02 -0.06 -8.30; O 3.93 3.54 7.09; O -0.69 -4.39 7.68; Si -3.58 7.80 2.30; Ni 2.85 5.99 -6.12; Ni -2.84 6.00 -6.14; Si -3.56 -7.69 3.20; Ni -0.05 8.05 -4.17; O -0.37 -8.68 2.61; Si -1.78 6.34 6.29; O -1.31 7.40 5.16; Ni -0.03 3.93 -8.30; Ni 2.77 -6.16 -6.29; O 1.74 0.83 9.07; Ni -2.91 -6.17 -6.31; Ni -0.01 -8.20 -4.37; Ni -0.08 -4.09 -8.36; Si -3.64 2.82 8.10; Al 4.30 8.04 -2.15; O -0.76 -0.09 9.34; Al 4.20 -2.14 -8.11; Ni 2.78 3.99 -8.04; Si 2.85 -6.21 6.47; O -2.41 8.57 3.13; Al 4.17 -8.13 -2.39; O 1.62 -5.71 7.37; Ni 2.85 8.01 -4.20; Ni -2.78 3.98 -8.16; Ni -2.89 8.04 -4.19; O -3.02 -8.78 2.16; Al 4.28 2.01 -8.30; O -0.57 6.18 7.32; O 2.29 -7.46 5.59; Si -3.88 -2.61 8.42; O 2.56 7.52 5.46; O 2.03 -8.86 3.31; O -1.35 -7.74 5.66; Ni 2.80 -8.15 -4.45; Ni -2.94 -8.16 -4.36; Ni 2.81 -4.18 -8.30; O -2.64 -1.87 9.15; Ni -2.94 -4.13 -8.29; O 1.17 9.59 1.59; Si 0.55 5.39 8.16; Si 0.58 -5.04 8.40; O 4.21 8.84 1.31; Si -1.42 8.81 4.41; O 1.30 -3.81 9.16; O -2.70 3.88 8.86; Al 1.32 -10.02 -0.07; Al 1.36 5.99 -8.03; O 0.06 9.34 3.96; Ni 0.17 1.89 -9.97; Ni -1.44 -10.09 -0.51; Al 1.38 8.03 -6.24; Al -1.43 -0.01 -10.17; O -0.18 4.45 9.26; O 4.13 1.96 9.21; Si 0.65 -9.86 2.86; Ni -0.20 -2.14 -10.07; Al -1.47 8.03 -6.30; O -3.10 6.85 7.06; Al -1.46 5.98 -8.28; Si 2.87 -8.70 4.77; Ni 0.08 10.07 -2.32; Si -1.67 -1.11 10.18; Al -1.50 -6.12 -8.30; Al 1.35 -6.16 -8.32; O -4.14 -8.48 4.51; Al -1.47 -8.18 -6.39; Al 1.36 -8.20 -6.44; Ni 2.65 1.66 -10.05; Si 2.89 1.36 10.05; Ni -3.00 -1.97 -9.98; Ni 2.87 10.03 -2.04; Ni 3.22 -1.48 -10.09; O 4.12 -6.68 7.33; Ni -3.03 10.11 -2.30; O 3.88 -3.43 9.53; Al 1.19 -0.18 -10.81; Al -4.21 -10.07 0.06; Si -1.58 4.11 10.03; Al 4.35 5.96 -8.10; Al 1.44 10.04 -4.30; Al -1.48 10.05 -4.30; Al 4.30 8.03 -6.27; Si 2.44 -3.51 10.25; Al -1.53 3.81 -10.33; Al 4.21 -6.17 -8.24; O 1.44 6.52 8.91; Al 1.41 -4.01 -10.34; Si 2.62 8.84 6.37; Al 1.63 3.84 -10.41; Al 4.27 -8.20 -6.41; Si -1.71 -9.10 6.44; O 0.10 -6.15 9.45; Al -1.65 -3.97 -10.43; O -1.42 2.79 10.94; O 2.25 2.64 10.85; O -0.63 -1.89 11.21; O -2.29 -6.93 8.80; O 3.29 4.94 9.78; Ni 4.25 3.80 -9.92; O 2.10 -2.16 11.06; Al -4.01 0.38 -10.76; O 1.32 8.88 7.33; Ni 0.22 5.86 -10.02; O 3.41 0.26 11.10; Ni -0.08 8.01 -8.44; O -2.62 -0.45 11.36; Al 4.22 10.05 -4.31; O 2.57 -10.10 5.45; Ni -0.10 -5.92 -10.17; Ni 2.84 5.88 -9.82; Ni 2.84 7.97 -8.26; Si -3.60 -7.67 8.26; O -2.02 -10.33 5.43; Al 4.12 -3.95 -10.38; Ni -0.13 -8.17 -8.58; Ni -0.05 10.03 -6.35; O -0.37 -9.37 7.31; Si -3.65 7.97 8.08; O -3.03 -8.90 7.37; Ni -2.81 8.00 -8.52; Si 2.81 6.46 9.76; Si -1.35 -6.56 10.06; Ni 2.82 -8.22 -8.45; Ni -2.84 -8.19 -8.52; O 4.00 8.95 7.20; Ni -3.13 5.85 -10.21; Ni 2.85 -6.11 -10.15; Ni -3.09 -6.07 -10.12; Ni 2.84 10.02 -6.39; Ni -2.89 10.05 -6.36; O -2.03 -5.33 10.84; Al 3.45 3.99 11.18; O -2.08 5.32 11.00; O 3.99 7.37 9.22; O 2.50 -4.77 11.31; O -2.38 8.65 8.80; O 1.93 -9.28 8.73; Al 1.48 7.86 -10.36; Si 0.68 -10.17 8.21; O 4.05 -8.07 9.50; Al 1.41 10.00 -8.38; Al -1.45 10.03 -8.37; Al 1.36 -8.09 -10.48; Al -1.42 7.70 -10.79; Al -1.49 -7.96 -10.74; O -0.95 7.75 11.03; O -0.08 9.59 9.53; O 2.55 7.07 11.29; Si -1.45 8.96 10.09; O -1.09 -7.81 11.08; Al 4.18 7.94 -10.36; Si 2.77 -8.90 10.05; Al 4.26 10.01 -8.41; O 1.81 -8.16 11.15; Al 4.30 -8.19 -10.46; Ni 0.07 10.03 -10.27; Ni -2.88 9.89 -10.27; Ni 2.78 10.13 -10.38; O 3.43 -10.07 10.99; O -2.28 -10.30 11.09"}, "run_times": ["relaxations with the learned potential PET-MAD, which propose the guest's sites, 3 runs (128 to 320 atoms): 62 to 2,388 s each on 16 vCPUs (AMD EPYC).", "r²SCAN relaxation, 3 runs (128 atoms): 101 to 140 s each on 8 vCPUs (AMD EPYC).", "r²SCAN single point, with a search for lower electronic states, in the DFT code, 16 runs (128 to 432 atoms): 40 to 883 s each on one H100.", "r²SCAN single point, with a search for lower electronic states, in the DFT code (128 atoms): 404 s on 16 vCPUs (Intel Xeon 6975P-C).", "PBEsol stresses of the perfect crystal, for its lattice, in the DFT code (2 atoms): 5 s on 16 vCPUs (AMD EPYC).", "PBEsol single point, with a search for lower electronic states, in the DFT code (128 atoms): 101 s on 16 vCPUs (Intel Xeon).", "PBEsol single point, with a search for lower electronic states, in the DFT code, 3 runs (128 to 320 atoms): 19 to 124 s each on one H200.", "RPBE stresses of the perfect crystal, for its lattice, in the DFT code (2 atoms): 7 s on 16 vCPUs (AMD EPYC).", "RPBE single point, with a search for lower electronic states, in the DFT code (128 atoms): 160 s on 16 vCPUs (AMD EPYC).", "RPBE single point, with a search for lower electronic states, in the DFT code, 4 runs (128 to 320 atoms): 23 to 190 s each on one H100.", "r²SCAN relaxation, 2 runs (320 atoms): 22 to 61 s each on one H200.", "r²SCAN relaxation, 8 runs (320 atoms): 482 to 954 s each on 16 vCPUs (AMD EPYC 9755, Intel Xeon 6975P-C).", "r²SCAN relaxation, 13 runs (320 to 432 atoms): 15 to 111 s each on one H100.", "r²SCAN single point, with a search for lower electronic states, in the DFT code, 3 runs (128 to 320 atoms): 32 to 514 s each on one H200.", "PBEsol single point, with a search for lower electronic states, in the DFT code, 3 runs (320 atoms): 43 to 156 s each on one H100.", "RPBE single point, with a search for lower electronic states, in the DFT code, 2 runs (320 atoms): 40 to 150 s each on one H200."]}